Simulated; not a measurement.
{"formula": "Ca3Bi2", "space_group": "P-3m1", "property": "orbital make-up of the electronic states", "method": {"name": "r²SCAN+rVV10, with Löwdin's projections of the states", "program": "our DFT code", "known_error": "In our tests on 61 crystals, our DFT code and VASP agreed within 0.05 eV on a centre and 1 point on a share nine times in ten, but another choice of orbitals often changes a share by 10 to 60% of itself, and typically moves a centre by 0.1 eV, or by 0.3 for an early metal's d and 0.7 for a metal's p."}, "notes": ["Our DFT code projects the states on free atoms' orbitals, made orthogonal by Löwdin's method, and our own script averages over energy, so counts and shares are approximate.", "A shell's centre is the mean energy of the middle 80% of its filled states, over all its element's atoms, and its marks are the means around their 10% and 90% points. Its count includes its share of the bonds, so a formally empty shell has one too.", "Energies are from the valence-band top, and states are counted down to −17 eV. A shell may have gaps between its marks, so its centre is a mean and needn't be a level. Weight in a distant band can pull a mark far out, and the centre too.", "The shares of the highest filled and the lowest empty state are means over any states that are degenerate with them. Those within 0.3 eV can differ, since a flatter band nearby can outweigh that state.", "The rest of the states lies in shells that aren't named, such as most elements' outer s, or in no orbital, as between the atoms. Most metals' empty p shells aren't projected on, so their neighbours' counts and shares take in part of that weight.", "The empty d shell of Ca is projected on for the shares, and not for the counts.", "The d shell of Ca is wide enough to take in part of the neighbours' states, so its weight in the filled states can be too high.", "These states are calculated without spin–orbit coupling, which would split Bi 6p.", "The remaining notes are on the crystal's structure and ground state.", "Without spin–orbit coupling, the gap in r²SCAN+rVV10 of a compound of Pb, Bi or Po can be far wider than the real one, as it is in PbTe and Bi₂Te₃.", "With spin–orbit coupling a gap in r²SCAN+rVV10 is usually too narrow, so it needn't be nearer the real one than the gap without."], "caution": "The crystal's structure or ground state is in some doubt; see the notes after the results.", "values": {"filled_shells": {"Bi 6s": {"electrons_per_atom": 1.8, "centre_eV": -10.26, "lower_mark_eV": -10.5, "upper_mark_eV": -9.7}, "Bi 6p": {"electrons_per_atom": 5.0, "centre_eV": -1.69, "lower_mark_eV": -2.9, "upper_mark_eV": -0.8}}, "shares_within_0.3_eV_of_the_valence_band_top_percent": {"Bi 6p": 72, "Ca 3d": 22, "Bi 6s": 3, "the rest": 3}, "shares_within_0.3_eV_of_the_conduction_band_bottom_percent": {"Ca 3d": 81, "Bi 6p": 2, "Bi 6s": 1, "the rest": 16}, "shares_of_the_highest_filled_state_percent": {"Bi 6p": 76, "Ca 3d": 19, "Bi 6s": 4, "the rest": 1}, "shares_of_the_lowest_empty_state_percent": {"Ca 3d": 88, "the rest": 12}}, "structure": {"cell": {"a": 5.206, "c": 7.456}, "sites": [["Ca", "1a", 0, 0, 0], ["Ca", "2d", "1/3", "2/3", 0.3376], ["Bi", "2d", "1/3", "2/3", 0.7802]], "relaxed_in": "r²SCAN+rVV10", "starting_structure": "a calculated one from the Open Quantum Materials Database"}, "ground_state": {"method": "r²SCAN+rVV10", "program": "our DFT code", "energy_above_hull_meV_per_atom": 27, "magnetic_order": "none"}, "notes_on_the_results": {"notes": ["The remaining notes are on the crystal's structure and ground state.", "The crystal lies 27 meV per atom above another structure of this formula, one from our own calculations in space group Pnma."]}, "run_times": {"this_property": ["Our DFT code, r²SCAN+rVV10 single point with density of states, 2 runs (5 atoms, 144 k-points, 1,152-point k-mesh for the density of states): 8 to 10 s each on 16 vCPUs (AMD EPYC).", "Of these, the runs added for the analysis of the shells (methods run: r²SCAN+rVV10) used 2.7 vCPU-minutes.", "Of these, the runs added for the analysis of the band edges (methods run: r²SCAN+rVV10) used 2.1 vCPU-minutes.", "A calculation may also rest on runs that weren't added for it."]}}